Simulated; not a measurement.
{"material": "amorphous Si₅₈N₃₀H₁₂ at 2.165 g/cm³", "family": "covalent amorphous films", "design": {"base": "Si", "second": "H", "second_percent": 12, "third": "N", "third_percent": 30, "fourth": null, "fourth_percent": 0, "packing": 84}, "nominal_atomic_percent": {"H": 12.0, "N": 30.0, "Si": 58.0}, "method": "One cell of this glass, which learned potentials quenched from the melt and DFT then relaxed. One cell's values scatter about the glass's. Springs hindered gas molecules from forming while it was hot, and where there is Si they also hinder any O from bonding to C or H. The density is an input. So fast a quench leaves far more dangling bonds than a real film has, and the composition may really crystallise or unmix. VASP then calculated the cells in r²SCAN+rVV10 at one k-point, without spin. A cell counts as relaxed if no force is over 0.15 eV/Å. A learned potential proposes how the ions follow a strain or a field, and directions in which it slides are pinned. That can leave one cell's modulus a fifth too high. The moduli are Voigt's averages, an upper bound. Neighbours are counted within 0.4 Å of the sum of their covalent radii but not across four-membered rings, and their means are over the atoms other than hydrogen. The mean bond length averages each kind of bond's median, and leaves out bonds to hydrogen. The formation energy is from the elements' crystals and molecules, whose runs had their own cutoff and k-meshes, with no correction. The electrons' responses are plain r²SCAN's. The spectrum is of independent electrons on a finer mesh, with the empty bands raised by HSE06's shift. The index is at 633 nm, from ε∞ in a finite field, with that spectrum's dispersion. A defect's absorption can pull a cell's index below √ε∞.", "check_against_measurements": {"summary": "Against measurements on deposited films, at their measured densities, this method's mean error, and its root-mean-square error in a change, were: Young's modulus 15% high and 31% (9 cases, and 4 with no value); index 31% high and 76% (10 cases, and 7 with no value); dielectric constant κ 4% low and 23% (13 cases, and 1 with no value). Over amorphous materials of all sorts, they were 1% high and 2% for 50 bond lengths, and 1% high and 13% for 53 coordination numbers. The index did no better than predicting no change. No formation energy or thermal conductivity was compared.", "properties": {"Young's modulus": {"bar": "missed, with an error in a change of 31%, against a bar of 22% and 143% for predicting no change", "least_change_taken_as_resolved": "37%"}, "dielectric constant κ": {"bar": "missed, with an error in a change of 23%, against a bar of 15% and 40% for predicting no change", "least_change_taken_as_resolved": "27%"}, "mean bond length": {"bar": "missed, with an error in a change of 2.7% among films, against a bar of 2% and 22% for predicting no change", "least_change_taken_as_resolved": "4%"}, "mean coordination number": {"bar": "missed, with an error in a change of 13% (15% among films), against a bar of 10% and 69% for predicting no change", "least_change_taken_as_resolved": "17%"}}, "failed": {"refractive index": "an error in a change of 76%, against a bar of 3.5% and 18% for predicting no change"}}, "atoms_in_the_cell": {"H": 13, "N": 33, "Si": 63}, "density_g_per_cm3": 2.165, "youngs_modulus_gpa": 115.883, "mean_coordination": 3.573, "mean_bond_length_angstrom": 2.009, "formation_energy_ev_per_atom": -0.435, "pressure_gpa": -3.796, "bulk_modulus_gpa": 66.482, "shear_modulus_gpa": 47.906, "hse06_gap_between_levels_at_gamma_ev": 1.416, "failures": ["It gave no response to a field. Its ε∞ was very uneven or far too large, as a level in the gap can make it, and is left out."], "structure_from_the_learned_potential": {"cubic_cell_side_angstrom": 11.985, "positions_angstrom": {"H": [[0.742, 8.638, 5.726], [5.221, 10.267, 1.177], [11.014, 3.598, 8.616], [7.937, 5.999, 6.027], [1.89, 5.705, 5.077], [2.762, 5.546, 2.855], [10.2, 0.612, 4.906], [11.812, 3.792, 11.612], [8.641, 10.829, 6.666], [11.216, 6.052, 3.15], [11.717, 2.183, 6.77], [10.59, 6.334, 0.973], [2.433, 3.672, 6.908]], "N": [[4.8, 10.714, 7.139], [10.979, 11.607, 2.611], [2.396, 7.961, 3.812], [3.52, 6.108, 11.837], [4.491, 6.197, 4.696], [11.013, 8.227, 11.326], [3.231, 8.544, 1.234], [1.956, 8.549, 10.848], [8.304, 9.151, 11.966], [0.145, 10.58, 0.215], [5.839, 7.79, 0.776], [8.605, 7.226, 9.73], [3.943, 8.617, 8.77], [6.641, 8.108, 5.206], [9.417, 9.517, 9.331], [11.051, 10.101, 7.085], [0.997, 7.525, 1.216], [9.269, 7.373, 4.252], [1.977, 10.208, 7.356], [3.27, 10.759, 4.611], [4.943, 8.897, 3.301], [1.294, 10.127, 2.673], [5.825, 6.656, 10.08], [0.437, 11.162, 5.045], [9.84, 9.999, 4.57], [10.705, 8.831, 2.119], [6.658, 8.9, 8.472], [8.924, 8.284, 6.849], [5.377, 6.597, 7.352], [0.194, 10.143, 9.521], [3.935, 8.505, 5.939], [7.743, 9.116, 2.736], [6.164, 11.003, 4.497]], "Si": [[3.617, 3.233, 7.713], [6.855, 0.526, 3.823], [5.142, 4.594, 4.874], [5.413, 7.671, 8.733], [4.811, 8.906, 1.595], [5.175, 7.336, 5.807], [0.356, 9.321, 10.985], [0.301, 0.32, 11.831], [9.415, 0.7, 11.166], [9.386, 8.486, 10.73], [9.846, 0.624, 8.872], [11.466, 2.86, 2.777], [3.24, 9.552, 10.1], [11.751, 10.273, 1.874], [5.319, 11.008, 10.624], [9.25, 3.776, 4.238], [5.375, 4.816, 7.256], [9.427, 8.848, 3.343], [5.329, 6.41, 11.74], [0.603, 9.979, 6.305], [6.465, 9.327, 3.947], [8.165, 7.376, 5.59], [7.13, 1.582, 6.021], [8.712, 3.267, 6.508], [7.513, 8.146, 1.232], [2.443, 7.499, 0.144], [10.715, 10.47, 8.724], [6.976, 4.153, 3.334], [0.789, 3.707, 0.775], [4.692, 1.747, 6.051], [1.682, 1.696, 3.361], [2.849, 6.303, 4.123], [4.719, 11.421, 5.524], [4.232, 2.444, 0.676], [9.593, 9.77, 6.263], [6.769, 2.114, 9.568], [3.746, 2.781, 4.185], [1.757, 11.318, 3.932], [8.105, 5.832, 1.836], [3.574, 9.486, 7.296], [2.954, 4.373, 11.88], [8.338, 8.448, 8.474], [5.512, 2.276, 2.716], [4.779, 1.398, 10.631], [7.476, 5.919, 9.963], [7.739, 2.29, 11.765], [1.913, 1.66, 1.033], [11.27, 7.619, 0.957], [1.055, 1.073, 9.685], [1.677, 10.902, 8.954], [9.778, 5.889, 3.496], [7.751, 10.893, 11.81], [7.247, 4.735, 11.985], [10.604, 2.501, 7.701], [7.955, 0.597, 1.625], [7.326, 4.141, 8.327], [7.563, 0.396, 8.089], [3.594, 9.066, 4.367], [1.899, 8.561, 2.313], [6.054, 10.582, 8.382], [10.851, 11.409, 4.332], [2.862, 2.634, 9.897], [10.4, 0.977, 1.655]]}}, "structure_relaxed_by_dft": {"cubic_cell_side_angstrom": 11.985, "positions_angstrom": {"H": [[0.67, 8.613, 5.751], [5.246, 10.244, 1.157], [11.147, 3.562, 8.471], [7.966, 5.994, 6.038], [1.886, 5.824, 5.219], [2.634, 5.533, 2.939], [10.196, 0.655, 4.892], [11.792, 3.751, 11.573], [8.59, 10.861, 6.661], [11.25, 6.061, 3.173], [11.679, 1.965, 6.722], [10.554, 6.354, 1.01], [2.397, 3.676, 6.893]], "N": [[4.782, 10.711, 7.152], [10.967, 11.626, 2.586], [2.394, 7.99, 3.816], [3.523, 6.085, 11.856], [4.473, 6.218, 4.687], [11.001, 8.237, 11.328], [3.236, 8.526, 1.233], [1.96, 8.528, 10.833], [8.286, 9.144, 11.965], [0.215, 10.575, 0.187], [5.848, 7.748, 0.8], [8.592, 7.239, 9.715], [3.942, 8.588, 8.76], [6.65, 8.088, 5.188], [9.417, 9.534, 9.332], [11.022, 10.176, 7.085], [0.989, 7.549, 1.215], [9.293, 7.395, 4.25], [1.96, 10.192, 7.343], [3.274, 10.78, 4.621], [4.94, 8.907, 3.297], [1.306, 10.157, 2.655], [5.829, 6.65, 10.086], [0.426, 11.146, 5.022], [9.824, 10.033, 4.567], [10.712, 8.865, 2.114], [6.653, 8.905, 8.472], [8.919, 8.313, 6.84], [5.397, 6.594, 7.343], [0.195, 10.12, 9.499], [3.944, 8.511, 5.936], [7.742, 9.112, 2.739], [6.155, 10.98, 4.54]], "Si": [[3.591, 3.258, 7.699], [6.875, 0.488, 3.881], [5.128, 4.615, 4.865], [5.422, 7.662, 8.731], [4.816, 8.89, 1.593], [5.181, 7.342, 5.8], [0.36, 9.289, 10.955], [0.723, 0.207, 11.708], [9.468, 0.752, 11.302], [9.376, 8.495, 10.719], [9.83, 0.653, 8.965], [11.435, 2.831, 2.721], [3.253, 9.528, 10.087], [11.762, 10.307, 1.854], [5.293, 11.03, 10.591], [9.226, 3.823, 4.263], [5.363, 4.81, 7.244], [9.43, 8.88, 3.34], [5.337, 6.374, 11.75], [0.57, 9.979, 6.305], [6.464, 9.325, 3.954], [8.18, 7.379, 5.589], [7.132, 1.569, 6.066], [8.728, 3.234, 6.525], [7.524, 8.128, 1.24], [2.44, 7.489, 0.145], [10.705, 10.521, 8.742], [6.981, 4.162, 3.346], [0.769, 3.655, 0.732], [4.704, 1.761, 6.08], [1.684, 1.712, 3.376], [2.811, 6.335, 4.178], [4.714, 11.433, 5.547], [4.274, 2.447, 0.676], [9.565, 9.816, 6.265], [6.753, 2.132, 9.584], [3.775, 2.785, 4.197], [1.76, 11.328, 3.93], [8.129, 5.817, 1.832], [3.56, 9.475, 7.297], [2.945, 4.356, 11.878], [8.336, 8.473, 8.469], [5.534, 2.266, 2.718], [4.749, 1.424, 10.603], [7.483, 5.912, 9.94], [7.707, 2.278, 11.768], [1.996, 1.658, 1.062], [11.26, 7.637, 0.964], [1.057, 1.062, 9.591], [1.682, 10.888, 8.947], [9.801, 5.909, 3.494], [7.717, 10.894, 11.825], [7.304, 4.72, 11.965], [10.624, 2.417, 7.674], [7.835, 0.552, 1.663], [7.308, 4.132, 8.312], [7.555, 0.411, 8.138], [3.597, 9.084, 4.371], [1.901, 8.579, 2.312], [6.046, 10.584, 8.38], [10.842, 11.441, 4.316], [2.848, 2.621, 9.871], [10.251, 0.962, 1.644]]}}, "run_times": ["melt and quenches on learned NEPs in LAMMPS, and an anneal on PET-MAD-S 1.6, 6 runs (109 to 110 atoms): 4,088 to 4,382 s each on 4 vCPUs (Intel Xeon).", "r²SCAN+rVV10 relaxation in VASP, 6 runs (109 to 110 atoms): 473 to 1,290 s each on 16 vCPUs (AMD EPYC, Intel Xeon).", "r²SCAN response to a field in VASP, 4 runs (109 to 110 atoms): 1,432 to 3,377 s each on 16 vCPUs (AMD EPYC).", "r²SCAN response to a field in VASP (again, by damped steps, as the Born charges had missed their sum rule), 4 runs (109 to 110 atoms): 2,827 to 15,875 s each on 16 vCPUs (AMD EPYC).", "r²SCAN+rVV10 force constants in VASP, 4 runs (109 to 110 atoms): 591 to 1,082 s each on 16 vCPUs (AMD EPYC, Intel Xeon).", "r²SCAN+rVV10 elastic constants in VASP, 6 runs (109 to 110 atoms): 1,079 to 1,986 s each on 16 vCPUs (AMD EPYC, Intel Xeon).", "HSE06 levels in VASP, 4 runs (109 to 110 atoms): 132 to 166 s each on 16 vCPUs (AMD EPYC).", "r²SCAN optical spectrum in VASP, 4 runs (109 to 110 atoms): 467 to 830 s each on 16 vCPUs (AMD EPYC)."]}